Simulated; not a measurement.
{"formula": "MgRuSn", "space_group": "I4mm", "property": "Mössbauer parameters", "of": {"nucleus": "99Ru"}, "method": {"name": "r²SCAN", "program": "dft", "known_error": "In our tests its isomer shifts missed 11 measured ones by 0.06 mm/s on average, of a range of 1.9."}, "notes": ["The parameters are for atoms at rest. Velocities are for the γ ray of 89.4 keV. The coupling is eQVzz, for the excited level's tabulated quadrupole moment Q of +231 mb (Stone, IAEA, INDC(NDS)-0833, 2021).", "The isomer shift is against Ru metal, from the density at the nucleus by a straight line that is fitted to the measured shifts of 11 sites. Four of those are complex ions, which we calculated in salts of our own choice. We haven't compared this nucleus's calculated couplings with measured ones.", "Spin–orbit coupling is left out, which can move the gradients at and beside Sn. In our tests it moved some heavy elements' by next to nothing, and Bi's in Bi₂Se₃ by over half."], "values": {"sites": {"Ru": {"isomer_shift_mm_per_s": -0.66, "quadrupole_coupling_mm_per_s": -0.6, "Vzz_1e21_V_per_m2": -7.78, "asymmetry": 0, "Vzz_axis": "along c"}}}, "structure": {"cell": {"a": 3.346, "c": 9.168}, "sites": [["Mg", "2a", 0, 0, 0], ["Ru", "2a", 0, 0, 0.3424], ["Sn", "2a", 0, 0, 0.6883]], "relaxed_in": "r²SCAN", "starting_structure": "a calculated one from the Open Quantum Materials Database"}, "ground_state": {"method": "r²SCAN", "program": "dft", "energy_above_hull_meV_per_atom": 18, "magnetic_order": "none"}, "notes_on_the_results": {"notes": ["By Löwdin's projections, Ru's d orbitals hold 7.80 electrons, and dxy + dx²−y² − (dxz + dyz)/2 − dz² is −0.21, with z along the axis of Vzz. These counts move charge from anions to cations, so they compare only between sites with like neighbours, and to about 0.03 electron. A positive imbalance makes Vzz more positive, but uneven p orbitals, which aren't counted, often outweigh it.", "The remaining notes are on the crystal's structure and ground state.", "The crystal lies 18 meV per atom above another structure of this formula, one from OQMD in space group P4/nmm.", "Spin–orbit coupling takes the ground state's density of states at the Fermi level from 0.09 to 0.07 per eV per atom."]}, "run_times": {"this_property": ["r²SCAN single point with electric field gradients (3 atoms, 21,600 k-points): 33 s on 16 vCPUs (Intel Xeon).", "r²SCAN single point with electric field gradients (3 atoms, 7,776 k-points): 35 s on 4 vCPUs (Intel Xeon).", "r²SCAN single point (3 atoms, 4,000 k-points): 28 s on 4 vCPUs (Intel Xeon).", "Together these used 13 vCPU-minutes."]}}